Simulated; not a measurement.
{"formula": "Sc2GaGe2", "space_group": "P4/mbm", "property": "electric field gradients and quadrupole couplings", "method": {"name": "r²SCAN", "program": "dft", "known_error": "In our tests on 74 crystals, 83 quadrupole couplings of various elements lay typically 10% from the measured ones, and within 25% four times in five, though small ones can be far off."}, "notes": ["The gradients are for atoms at rest. Vzz is the tensor's principal value of largest size. A coupling is the size of eQVzz/h, for the isotope's tabulated quadrupole moment Q (Stone, IAEA, INDC(NDS)-0833, 2021)."], "caution": "Some of these results are doubtful; see the notes after them.", "values": {"sites": {"Sc": {"Vzz_1e21_V_per_m2": 2.48, "asymmetry": 0.3, "isotope": "45Sc", "quadrupole_coupling_size_MHz": 13.2, "highest_NQR_line_MHz": 2.8}, "Ga": {"Vzz_1e21_V_per_m2": -3.6, "asymmetry": 0.0, "Vzz_axis": "along c", "isotope": "69Ga", "quadrupole_coupling_size_MHz": 14.9, "highest_NQR_line_MHz": 7.44}, "Ge": {"Vzz_1e21_V_per_m2": -10.8, "asymmetry": 0.08, "isotope": "73Ge", "quadrupole_coupling_size_MHz": 51.3, "highest_NQR_line_MHz": 8.54}}}, "structure": {"cell": {"a": 6.811, "c": 3.983}, "sites": [["Sc", "4g", 0.1775, 0.6775, 0], ["Ga", "2b", 0, 0, 0.5], ["Ge", "4h", 0.372, 0.872, 0.5]], "relaxed_in": "r²SCAN", "starting_structure": "a calculated one from the Alexandria database"}, "ground_state": {"method": "r²SCAN", "program": "dft", "energy_above_hull_meV_per_atom": 60, "magnetic_order": "none"}, "notes_on_the_results": {"notes": ["By Löwdin's projections, Ga's p orbital along the axis of Vzz holds 0.92 electrons, and the two across it 0.68 each on average. These counts move charge from anions to cations, so they compare only between sites with like neighbours, and to about 0.03 electron. In our tests such counts followed large changes of a gradient, but not always those of about 10%.", "At Sc and Ge, a coarser mesh of k-points may change the gradient by up to a quarter, or by 0.04 × 10²¹ V/m² where it is small."]}, "run_times": {"this_property": ["r²SCAN single point with electric field gradients (10 atoms, 2,106 k-points): 22 s on 16 vCPUs (Intel Xeon).", "r²SCAN single point with electric field gradients (10 atoms, 980 k-points): 44 s on 4 vCPUs (Intel Xeon).", "r²SCAN single point (10 atoms, 450 k-points): 38 s on 4 vCPUs (Intel Xeon).", "Together these used 11 vCPU-minutes."]}}